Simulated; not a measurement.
{"formula": "Ra3In4O9", "space_group": "R-3m", "property": "refractive index and optical absorption", "method": {"name": "r²SCAN by independent particles, moved to HSE06's gap, without excitons, local fields, phonons or spin–orbit coupling", "program": "dft", "known_error": "In our tests on 54 crystals with direct gaps over 1.2 eV, it missed the refractive index measured below the gap by 3% on average, while Abbe numbers were about a quarter too high, and absorption near the edge was often only half the measured."}, "notes": ["The onsets share the error of HSE06's gap. In our tests on 31 oxides and halides of Zn, Cd, Ga, In, Ge, Sn or Sb, HSE06's gap was nearly always narrower than the measured one, by 0.55 eV on average.", "The remaining notes are on the crystal's structure and ground state.", "Nearly all the compounds of Ra from which the hull is built are copies of like elements' compounds, so a missing competing phase is likelier than usual.", "The gap of an oxide of Zn, Cd, In or tetravalent Sn in r²SCAN is often half the real one."], "values": {"refractive_index_at_long_wavelengths": 2.04, "electronic_permittivity": 4.18, "refractive_index_at_589_nm": 2.11, "refractive_index_at_589_nm_by_polarisation": {"across c": 2.09, "along c": 2.16}, "birefringence_at_long_wavelengths": 0.069, "birefringence_at_589_nm": 0.07, "abbe_number": 20, "onset_of_direct_absorption_at_1_per_μm_eV": 3.12, "onset_above_band_gap_eV": 0.35, "onset_of_direct_absorption_at_10_per_μm_eV": 4.13, "direct_absorption_at_589_nm_per_μm": 0, "efficiency_of_an_ideal_solar_cell_0.5_μm_thick_by_direct_absorption_percent": 3.6}, "structure": {"cell": {"a": 5.971, "c": 24.62}, "sites": [["Ra", "3a", 0, 0, 0], ["Ra", "6c", 0, 0, 0.4217], ["In", "6c", 0, 0, 0.1595], ["In", "6c", 0, 0, 0.2822], ["O", "9e", 0.5, 0, 0], ["O", "18h", 0.1599, 0.8401, 0.777]], "relaxed_in": "r²SCAN", "starting_structure": "a guess, made by putting other elements into another crystal's structure, with its cell estimated from like compounds, by learned potentials and a fit to DFT's volumes"}, "ground_state": {"method": "r²SCAN", "program": "dft", "energy_above_hull_meV_per_atom": 0, "magnetic_order": "none"}, "notes_on_the_results": {"notes": ["Every transition is moved up by 0.77 eV, which makes the least direct gap 2.77 eV, as in HSE06. That is also its band gap.", "The transition across r²SCAN's least direct gap, at Γ, is weak: its Kane energy 2|p|²/m is 0.07 eV, as a mean over polarisations (0.11 across c and 0.00 along c). That is summed over the 2 transitions within about 0.03 eV of the lowest. The first transition at that point whose mean Kane energy is 1 eV or more lies 0.20 eV higher.", "Direct absorption that is under 1 per μm, but can still matter in a thick piece, begins at the least direct gap of 2.77 eV.", "Some polarisation reaches 1 per μm at 3.05 eV, and at 3.50 eV all of them do, a spread of 0.45 eV. By axis, it is first reached at 3.05 eV across c and 3.50 eV along c.", "Up to 10 eV, the mean ε₂, smoothed by 0.1 eV, has peaks of 2.7 at 6.0 eV, 4.7 at 7.5 eV and 3.8 at 8.9 eV.", "Sunlight (AM1.5G) offers 3.4 mA/cm² above the band gap of 2.77 eV, of which a film 500 nm thick on a mirror, with no reflection at its front, absorbs 1.6. With only the radiative loss of a perfect absorber with that gap, a film's efficiency would be 3.6%.", "The remaining notes are on the crystal's structure and ground state.", "The crystal's relaxation began in space group R32 with 16 atoms in the primitive cell, and ended within 0.03 Å of the higher symmetry of space group R-3m."]}, "run_times": {"this_property": ["HSE06 single point with band energies (16 atoms, 49 k-points, bands at 3 k-points): 27 s on 32 vCPUs (Intel Xeon).", "r²SCAN single point with independent-particle optics, 2 runs (16 atoms, 108 k-points): 25 s (1 k-point for the optics, 39 empty bands) and 19 min (68 empty bands, k·p interpolation between the k-points) on 4 vCPUs (Intel Xeon).", "Together these used 93 vCPU-minutes."]}}